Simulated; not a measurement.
{"title": "A matched pair for the selective deposition of HfO₂: HfCp(NMe₂)₃, with Et₂S as the inhibitor, on Ru(0001) and on HfO₂", "precursor": "HfCp(NMe₂)₃ [(cyclopentadienyl)tris(dimethylamido)hafnium]", "inhibitor": "Et₂S [diethyl sulfide]", "co-reactant": "H₂O [water]", "series": ["Selective deposition: HfCp(NMe₂)₃ [(cyclopentadienyl)tris(dimethylamido)hafnium], after each inhibitor, on two surfaces. The first is bare Ru(0001), and the second is amorphous HfO₂ with 6.7 OH per nm²"], "method": "Plane-wave PAW DFT, on periodic slabs. Learned potentials quenched any glass and proposed the poses and paths, and r²SCAN+rVV10 refined the lowest, so it gives the structures, bond lengths and charges. The other functionals' energies are single points on those structures, with hybrids only where the slab has a gap. A lower pose or path may exist, and only a few sorts of first reaction were searched. On a layer those were up to three sorts at what is left of the surface, and one attack on the inhibitor.", "known_errors": "Such calculations failed our test of whether they predict a measured selectivity. A kinetic rule, which we fixed beforehand, turned their energies into a call of growth on one surface, on the other, or with no selectivity. It was right for 22 of 50 published cases (44%), where always saying “no selectivity” is right for 25. Of the 25 selective cases it got 6 and had 3 backwards, and it called 9 of the other 25 selective. Where all the functionals agreed it was right for 19 of 38. On 24 further cases it got 11, as does that same guess. This tests the slabs, the energies and that rule together, and says nothing of any one energy's accuracy. The simpler comparisons of rates that are given here weren't tested themselves, and neither they nor the methods' agreement should be read as a forecast of whether or where a film grows. Each surface is one small, ideal patch, which is taken to stay as it is. A rate is that of the most reactive site that was found, however scarce, so a face with few such sites can seem as reactive as one with many. Steps, grain boundaries, dirt, later reactions, the precursor's decomposition in the gas and the growth of nuclei are left out, so a ratio of first steps' rates isn't a film's selectivity. This method's transition states missed our check against measurements: r²SCAN+rVV10 put 18 of 19, mostly of small molecules on silicon and metals, lower against the gas than experiments do, and was off by 0.38 eV on average (76% of their mean size, or 3.7 decades in a rate at 250 °C), and rev-vdW-DF2 by 0.30 eV (59%). A second check judged r²SCAN+rVV10's mean errors by pass marks that we fixed beforehand. Its measurements are mostly of small molecules, and its desorptions mostly of weakly bound ones, near 200 K. The 55 free-energy barriers to desorption from metals were 22% off, mostly too high, which passes, but is no better than guessing one value for all (rev-vdW-DF2 was 30% off, mostly too low, and misses). Without Au and Ag r²SCAN+rVV10's error is 32%, which would miss. The 31 on bare oxides and graphite were 18% off, which passes (rev-vdW-DF2 was 29% off, and misses). The 20 prefactors of desorption were 1.5 decades off, mostly too high, which only just passes, but is no better than guessing one value for all. The 16 free-energy barriers to a first reaction on metals were 26% off, mostly too low, which misses (rev-vdW-DF2 was 26% off, mostly too low, and misses). The 14 free-energy barriers to a layer's decomposition on metals were 51% off, mostly too high, which misses, and is no better than guessing one value for all (rev-vdW-DF2 was 50% off, and misses). The worst was four times too high, in a perfect layer that left its fragments no free site, and 3 more layers gave no value. The 10 chances that a precursor reacts at a collision were 4.2 decades off, too high in 8, which misses, and is no better than guessing one value for all (rev-vdW-DF2 was 4.0 decades off, too high in 8, and misses). About half of those references are our estimates from the dose that saturates a face, whereas the calculation is for its best site. The 12 chances that H₂ or CH₄ reacts at a collision with a metal were 1.6 decades off, too high in 12, which passes (rev-vdW-DF2 was 1.0 decades off, too high in 10, and passes). The 43 full layers' densities were 27% off, which misses. On metals the outcome was right for 42 of 43 molecules that react on heating, and 18 of 27 that leave whole, which misses. Another 5 of its slowest cases hadn't ended. No rate was checked for a precursor of Mo, Ru or Hf, on a native oxide, or for any precursor on a layer.", "definitions": "Energies are electronic ones, in eV, with no zero-point term. A binding energy, a top and a reaction energy count from the surface and the molecule apart, and are negative where they lie lower. A reaction's top is its highest saddle, or what stands in for one, and its products may lie higher still. Its barrier is that top above the whole molecule's bound state, as it's given. No barrier was searched between that state and the gas or a path's start, so the desorption barrier is taken as the binding's size. A reaction's values are those of the site where its path was followed, and its product may lie lower at another. A table of the fastest reaction's rates takes each method's own fastest at each temperature. But on a layer each reaction's way in from the gas was followed too, and gives the top where it's the harder step. A layer's loss counts from the intact layer, with any co-reactant apart. It's that of one of the better-held molecules, so a weaker one may go sooner, and the last ones later. A method that has no value for it is given r²SCAN+rVV10's in the fates. Those and the uptakes are a freshly dosed layer's, before any co-reactant. A star marks what is bound to the surface, and ·H a molecule or ligand that has taken up a hydrogen.", "rates": {"about": "Rates are by transition-state theory, from each named method's energies on r²SCAN+rVV10's structures, with a value for each temperature. The spread is the range of the methods' logarithms. rev-vdW-DF2 and optB88-vdW are close kin, so their agreement shows little. Gases are ideal, with their translation, rigid rotation, symmetry number and spin. Calculated vibrations are r²SCAN+rVV10's harmonic ones, of the whole molecule and of the surface's light atoms that it engages. A small imaginary one counts as real, and any under 50 cm⁻¹ is raised to that. Estimated vibrations come from a rule of ours, which turns a gas's rigid motions into soft vibrations and is fitted to calculated ones, so their prefactors are only typical ones. On 919 calculated states, most of them outside that fit, it misses the free energy's thermal part by 12% on average (about 13-fold in a rate at 280 °C), and by far more with bulky ligands, so it's shifted to match a like calculated state where there is one. For a bulky precursor that is bonded or reacting on an insulator's layer, that shift instead comes from fits of ours to how tightly its structure is held, made on about 4,000 calculated states. With each face left out in turn, they miss those states' thermal part by 5% on average (about threefold in a rate at 250 °C). They're less sure in the most crowded states, and at a top that is no saddle. On a conductor's layer the same fits are used, and are less sure, since they were made on insulators. They're corrected there by half of their mean miss on the clean face, for that precursor or else for others. Every site is taken to cover 0.2 nm², to match the calculated one, to ignore its neighbours and to trap each molecule that strikes it while it's empty. Desorption follows from that by detailed balance. “At once” marks a constant over kT/h, about 10¹³ s⁻¹, where this theory fails and no spread is given. A reaction's rate is how fast an unreacted site is converted for good, if that were its only reaction. A product can fall back until its by-product leaves, or until a further step uses it up, which is assumed to take a second. Only the time that a site spends unreacted is counted, so a rate can exceed that step's. A layer's group that leaves as a molecule counts as lost only once it's in the gas. An H atom that splits off an arriving molecule on a metal is assumed not to return. The rate includes the wait for a molecule, so it can't exceed the collisions, and methods that all reach that limit may still differ on the barrier. Tunnelling, other conformers and a weakly bound molecule's free gliding are left out, so the spread isn't the whole error. These are single steps on an ideal face, and not rates of growth.", "celsius": [150, 250, 350], "pressures_Pa": {"precursor": 10, "inhibitor": 100, "co-reactant": 100}}, "surfaces": {"Ru(0001)": {"is": "bare Ru(0001)", "work_function_eV": {"r²SCAN+rVV10": 5.15}}, "HfO₂": {"is": "amorphous HfO₂ with 6.7 OH per nm²", "note": "This is one patch of 1.2 nm² of one glass, whose sites differ from each other and from other patches'.", "slab's_band_edges_from_the_vacuum_eV": {"r²SCAN+rVV10": {"highest_filled": -5.69, "lowest_empty": -1.4}, "HSE06-D3(BJ)": {"highest_filled": -6.39, "lowest_empty": -1.07}}}}, "precursor_on_the_clean_surfaces": {"HfO₂": {"cell": "1.19 nm², 105 atoms before the gas, 1×1 k-points and 540 eV", "doubts": ["Some of these results are doubtful; see the notes after them."], "whole_molecule": {"held_by": "1 bond between its Hf and the face's O, 1 bond between its N and the face's Hf and 1 hydrogen bond between its N and the face's H", "shortest_distances_Å": {"its Hf to the face's O": 2.12, "its N to the face's Hf": 2.43, "its N to the face's H": 1.7}, "its_most_stretched_bond": "Hf–N, by 14%", "bader_charge_of_the_bound_molecule_e": 0.07, "binding_energy_eV": {"r²SCAN+rVV10": -1.75, "rev-vdW-DF2": -1.42, "optB88-vdW": -1.76, "HSE06-D3(BJ)": -1.78, "ωB97M-V": -1.88, "spread": "0.46 eV (26%)"}, "vibrations": "calculated"}, "fastest_reaction_by_r²SCAN+rVV10_at_250_C": {"equation": "O–H* + HfCp(NMe₂)₃ → O–Hf(C₅H₅)(NMe₂)₂* + HNMe₂", "doubts": ["Some of these results are doubtful; see the notes after them."], "sort": "exchange of its NMe₂ with the face's O–H", "lengths_at_its_top_Å": {"O–H, parting": 1.12, "H–N, forming": 1.45, "Hf–O, forming": 2.11}, "reaction_energy_with_the_by_product_in_the_gas_eV": {"r²SCAN+rVV10": -1.68, "rev-vdW-DF2": -1.4, "optB88-vdW": -1.63, "HSE06-D3(BJ)": -1.87, "ωB97M-V": -1.83, "spread": "0.47 eV (28%)"}, "the_same_with_the_product_settled_to_a_lower_form_which_the_rates_do_not_use_eV": {"r²SCAN+rVV10": -1.89, "rev-vdW-DF2": -1.62, "optB88-vdW": -1.85, "HSE06-D3(BJ)": -2.09, "ωB97M-V": -2.02, "spread": "0.47 eV (25%)"}, "desorption_barrier_of_the_by_product_eV": {"r²SCAN+rVV10": 0.79, "rev-vdW-DF2": 0.63, "optB88-vdW": 0.79, "HSE06-D3(BJ)": 0.6, "ωB97M-V": 0.87, "spread": "0.27 eV (34%)"}, "vibrations": "calculated", "log10_prefactor_per_second_at_250_C": 12.5, "notes_on_the_results": {"doubts": ["Another proposed path, which might be lower, came to nothing in DFT."]}}, "other_reactions": [{"equation": "HfCp(NMe₂)₃ → Hf(C₅H₅)(NMe₂)₂* + NMe₂*", "doubts": ["Some of these results are doubtful; see the notes after them."], "notes_on_the_results": {"doubts": ["No barrier was found.", "At 250 °C its product mostly falls back.", "Its path starts from a shallow minimum 1.08 eV above the bound molecule in r²SCAN+rVV10, so a molecule that has settled needs at least that much.", "On its path the molecule comes near its periodic image, so the values include that contact.", "Its reaction energy is that of a lower form of the product, to which no way was calculated."]}}, {"equation": "O–H* + HfCp(NMe₂)₃ → O–Hf(NMe₂)₃* + CpH", "doubts": ["Some of these results are doubtful; see the notes after them."], "r²SCAN+rVV10": {"reaction_energy_with_the_by_product_in_the_gas_eV": -0.36, "the_same_with_the_product_settled_to_a_lower_form_which_the_rates_do_not_use_eV": -1.19}, "notes_on_the_results": {"doubts": ["On its path the molecule comes near its periodic image, so the values include that contact."]}}], "notes_on_the_results": {"doubts": ["The face has rearranged under the bound molecule, in that 1 of its Hf–O bonds parted. The binding includes that, and no barrier to it was searched for."]}}}, "inhibitor_on_the_clean_surfaces": {"Ru(0001)": {"cell": "1.01 nm², 64 atoms before the gas, 3×3 k-points and 510 eV", "whole_molecule": {"held_by": "2 bonds between its S and the face's Ru", "shortest_distances_Å": {"its S to the face's Ru": 2.31}, "bader_charge_of_the_bound_molecule_e": 0.04, "binding_energy_eV": {"r²SCAN+rVV10": -2.42, "rev-vdW-DF2": -2.12, "optB88-vdW": -2.05, "spread": "0.37 eV (15%)"}, "vibrations": "calculated", "desorption": {"log10_prefactor_per_second_at_250_C": 17.2, "log10_rate_constant_per_second": {"r²SCAN+rVV10": [-10.7, -5.4, -1.8], "rev-vdW-DF2": [-7.1, -2.4, 0.7], "optB88-vdW": [-6.3, -1.8, 1.2], "spread": [4.4, 3.6, 3.0]}}}, "fastest_reaction_by_r²SCAN+rVV10_at_250_C": {"equation": "Et₂S → C₄H₉S* + H*, by C–H scission", "doubts": ["Some of these results are doubtful; see the notes after them."], "sort": "scission of one of its C–H bonds", "lengths_at_its_top_Å": {"C–H, parting": 1.45}, "bader_charge_of_the_gas's_atoms_at_its_end_e": -0.49, "barrier_eV": {"r²SCAN+rVV10": 0.51, "rev-vdW-DF2": 0.52, "optB88-vdW": 0.63, "spread": "0.12 eV (24%)"}, "top_eV": {"r²SCAN+rVV10": -1.91, "rev-vdW-DF2": -1.6, "optB88-vdW": -1.43, "spread": "0.48 eV (25%)"}, "reaction_energy_eV": {"r²SCAN+rVV10": -2.79, "rev-vdW-DF2": -2.41, "optB88-vdW": -2.25, "spread": "0.54 eV (19%)"}, "vibrations": "calculated", "log10_prefactor_per_second_at_250_C": 12.9, "notes_on_the_results": {"doubts": ["By r²SCAN+rVV10 at 250 °C its H could return within a second, so its rate holds only if that H is carried off.", "Its reaction energy is that of a lower form of the product, to which no way was calculated."]}}, "log10_rate_of_the_fastest_reaction_per_site_per_second": {"r²SCAN+rVV10": [5.4, 5.4, 5.3], "rev-vdW-DF2": [5.4, 5.4, 5.3], "optB88-vdW": [5.4, 5.4, 5.3], "spread": [0.0, 0.0, 0.0]}, "other_reactions": [{"equation": "Et₂S → C₂H₅S* + C₂H₅*", "doubts": ["Some of these results are doubtful; see the notes after them."], "r²SCAN+rVV10": {"reaction_energy_eV": -3.11}, "notes_on_the_results": {"doubts": ["Another proposed path, which might be lower, came to nothing in DFT.", "A path with a saddle 1.14 eV lower was passed over, for its poorer product or its other stages."]}}]}, "HfO₂": {"cell": "1.19 nm², 105 atoms before the gas, 1×1 k-points and 540 eV", "whole_molecule": {"held_by": "1 bond between its S and the face's Hf", "shortest_distances_Å": {"its S to the face's Hf": 2.9}, "bader_charge_of_the_bound_molecule_e": 0.05, "binding_energy_eV": {"r²SCAN+rVV10": -1.21, "rev-vdW-DF2": -1.04, "optB88-vdW": -1.27, "HSE06-D3(BJ)": -1.37, "ωB97M-V": -1.28, "spread": "0.33 eV (27%)"}, "vibrations": "calculated", "desorption": {"log10_prefactor_per_second_at_250_C": 16.9, "log10_rate_constant_per_second": {"r²SCAN+rVV10": [3.9, 6.4, 8.0], "rev-vdW-DF2": [5.9, 8.0, 9.4], "optB88-vdW": [3.1, 5.7, 7.5], "HSE06-D3(BJ)": [1.9, 4.8, 6.7], "ωB97M-V": [2.9, 5.6, 7.4], "spread": [4.0, 3.2, 2.7]}}}, "reactions": "None was found, of the sorts that are searched."}}, "inhibitor_layers": {"Ru(0001)": {"form": "a layer of C₂H₅S and C₂H₅ from Et₂S, held by S–Ru bonds (Et₂S → C₂H₅S* + C₂H₅*)", "molecules_in_the_cell": 4, "molecules_per_nm2": 2.5, "height_Å": 5.0, "bonds_to_the_face_of_its_largest_fragment": {"S–Ru": {"for_each_molecule": 3.0, "mean_Å": 2.31}}, "share_of_the_face_hidden_from_above": 0.87, "widest_opening_from_above_Å": 1.4, "widest_opening_with_one_missing_Å": 4.5, "energy_of_adding_the_first_eV": {"r²SCAN+rVV10": -3.36, "rev-vdW-DF2": -2.95, "optB88-vdW": -2.78, "spread": "0.58 eV (17%)"}, "loss_by_heat": {"equation": "C₂H₅S* → C₂H₅* + S*", "doubts": ["Some of these results are doubtful; see the notes after them."], "top_eV": {"r²SCAN+rVV10": 0.63, "rev-vdW-DF2": 0.53, "optB88-vdW": 0.51, "spread": "0.12 eV (19%)"}, "reaction_energy_eV": {"r²SCAN+rVV10": -0.4, "rev-vdW-DF2": -0.35, "optB88-vdW": -0.33, "spread": "0.07 eV (18%)"}, "vibrations": "calculated and estimated", "log10_rate_of_crossing_its_top_per_molecule_per_second": {"r²SCAN+rVV10": [6.2, 7.5, 8.5], "rev-vdW-DF2": [7.3, 8.4, 9.2], "optB88-vdW": [7.6, 8.7, 9.4], "spread": [1.4, 1.2, 0.9]}, "notes_on_the_results": {"doubts": ["By r²SCAN+rVV10 at 250 °C its product mostly falls back, so its rate of crossing is an upper limit on its decomposing by this path.", "In C₂H₅S* → C₂H₅* + S* nothing was followed to the gas. Its products lie where the path ended, which may be far above their lowest places. So the molecule may decompose nearly as fast as it crosses that top.", "The layer is crowded, in that its weakest molecule gains 0.5 eV less than a lone one in r²SCAN+rVV10. Any one molecule's loss can relieve that, so a fast loss may only thin the layer."]}}, "loss_by_H₂O": {"equation": "C₂H₅S* + H₂O → C₂H₆S + OH*", "doubts": ["Some of these results are doubtful; see the notes after them."], "top_eV": {"r²SCAN+rVV10": 0.66, "rev-vdW-DF2": 0.7, "optB88-vdW": 0.59, "spread": "0.11 eV (17%)"}, "note": "In r²SCAN+rVV10 its top is crossed far faster than this, and the rate is set by the escape of what leaves.", "reaction_energy_with_the_by_product_adsorbed_eV": {"r²SCAN+rVV10": 0.57, "rev-vdW-DF2": 0.63, "optB88-vdW": 0.51, "spread": "0.12 eV (21%)"}, "reaction_energy_with_the_by_product_in_the_gas_eV": {"r²SCAN+rVV10": 1.91, "rev-vdW-DF2": 1.84, "optB88-vdW": 1.81, "spread": "0.10 eV (5%)"}, "vibrations": "calculated", "log10_rate_per_molecule_per_second": {"r²SCAN+rVV10": [-14.7, -10.6, -7.8], "rev-vdW-DF2": [-13.8, -9.9, -7.2], "optB88-vdW": [-13.5, -9.6, -7.0], "spread": [1.2, 1.0, 0.8]}, "notes_on_the_results": {"doubts": ["The layer is crowded, in that its weakest molecule gains 0.5 eV less than a lone one in r²SCAN+rVV10. Any one molecule's loss can relieve that, so a fast loss may only thin the layer."]}}}, "HfO₂": {"form": "a layer of whole Et₂S molecules (Et₂S → Et₂S*)", "molecules_in_the_cell": 3, "molecules_per_nm2": 2.5, "height_Å": 3.2, "bonds_to_the_face": {"S–Hf": {"for_each_molecule": 1.0, "mean_Å": 2.96}}, "share_of_the_face_hidden_from_above": 0.76, "widest_opening_from_above_Å": 3.6, "widest_opening_with_one_missing_Å": 5.6, "face's_protons_left_in_the_cell": {"O–H": 8}, "energy_of_adding_the_first_eV": {"r²SCAN+rVV10": -1.21, "rev-vdW-DF2": -1.03, "optB88-vdW": -1.27, "HSE06-D3(BJ)": -1.36, "ωB97M-V": -1.28, "spread": "0.33 eV (27%)"}, "notes_on_the_results": {"doubts": ["By r²SCAN+rVV10 this form wouldn't be taken up in 100 s at 100 Pa and then stay for a second, between 100 and 300 °C, so the layer may not form."]}}}, "precursor_on_a_full_layer": {"Ru(0001)": {"note": "These take the layer as given, though r²SCAN+rVV10 doesn't show it to stay at 150 or 250 or 350 °C.", "cell": "1.57 nm², with 160 atoms in the slab and its layer, 2×2 k-points and a cutoff of 510 eV", "whole_molecule": {"held_by": "no bond or hydrogen bond, going by distances", "shortest_distances_Å": {"its Hf to an inhibitor's H": 3.16}, "height_of_its_Hf_above_the_undisturbed_layer's_highest_heavy_atom_Å": 2.7, "bader_charge_of_the_bound_molecule_e": 0.01, "binding_energy_eV": {"r²SCAN+rVV10": -0.9, "rev-vdW-DF2": -0.77, "optB88-vdW": -1.1, "spread": "0.33 eV (37%)"}, "vibrations": "estimated", "desorption": {"log10_prefactor_per_second_at_250_C": 19.1, "log10_rate_constant_per_second": {"r²SCAN+rVV10": [9.7, 11.5, 12.7], "rev-vdW-DF2": [11.2, 12.7, "at once"], "optB88-vdW": [7.3, 9.6, 11.1], "spread": [3.9, 3.1, null]}}}, "fastest_reaction_by_r²SCAN+rVV10_at_250_C": {"equation": "HfCp(NMe₂)₃ → C₁₁H₂₂HfN₃* + H*, by C–H scission", "doubts": ["Some of these results are doubtful; see the notes after them."], "sort": "scission of one of its C–H bonds", "lengths_at_its_top_Å": {"C–H, parting": 1.64}, "barrier_eV": {"r²SCAN+rVV10": 1.19, "rev-vdW-DF2": 1.33, "optB88-vdW": 1.26, "spread": "0.14 eV (12%)"}, "top_eV": {"r²SCAN+rVV10": 0.29, "rev-vdW-DF2": 0.56, "optB88-vdW": 0.16, "spread": "0.40 eV (138%)"}, "reaction_energy_eV": {"r²SCAN+rVV10": 0.07, "rev-vdW-DF2": 0.36, "optB88-vdW": -0.07, "spread": "0.43 eV"}, "vibrations": "estimated", "log10_prefactor_per_second_at_250_C": 11.1, "notes_on_the_results": {"doubts": ["By r²SCAN+rVV10 at 250 °C its H could return within a second, so its rate holds only if that H is carried off.", "Its saddle wasn't followed down to the reactants and the products.", "The search moved inhibitors by up to 1.9 Å across the face, and the energies include that. No barrier to those moves was calculated, so the layer may block more than this shows."]}}, "log10_rate_of_the_fastest_reaction_per_site_per_second": {"r²SCAN+rVV10": [-6.2, -5.9, -5.6], "rev-vdW-DF2": [-9.4, -8.4, -7.7], "optB88-vdW": [-4.7, -4.6, -4.5], "spread": [4.7, 3.8, 3.2]}, "other_reactions": [{"equation": "[C₂H₅S]* + HfCp(NMe₂)₃ → NMe₂* + [C₂H₅S]Hf(C₅H₅)(NMe₂)₂, where the inhibitor's group is in square brackets", "doubts": ["Some of these results are doubtful; see the notes after them."], "r²SCAN+rVV10": {"top_eV": 2.11, "reaction_energy_with_the_by_product_in_the_gas_eV": 1.0}, "notes_on_the_results": {"doubts": ["The surface without what leaves was built afresh from the undisturbed layer, which gave a lower form than the search's own. No path to that form was searched."]}}]}, "HfO₂": "It wasn't calculated, since this layer isn't shown to stay at any of these temperatures, by any of the methods."}, "precursor_on_a_layer_with_one_molecule_missing": {"Ru(0001)": {"note": "These take the layer as given, though r²SCAN+rVV10 doesn't show it to stay at 150 or 250 or 350 °C.", "cell": "1.57 nm², with 145 atoms in the slab and its layer, 2×2 k-points and a cutoff of 510 eV", "not_searched": ["No further reaction was searched, since in the learned potential the precursor reacts freely with the face itself."], "whole_molecule": {"held_by": "bonding of its C to the face's Ru", "shortest_distances_Å": {"its C to the face's Ru": 2.19}, "height_of_its_Hf_above_the_undisturbed_layer's_highest_heavy_atom_Å": 0.3, "bader_charge_of_the_bound_molecule_e": -0.25, "binding_energy_eV": {"r²SCAN+rVV10": -1.78, "rev-vdW-DF2": -1.47, "optB88-vdW": -1.64, "spread": "0.31 eV (17%)"}, "vibrations": "estimated", "desorption": {"log10_prefactor_per_second_at_250_C": 21.0, "log10_rate_constant_per_second": {"r²SCAN+rVV10": [-0.8, 3.4, 6.2], "rev-vdW-DF2": [2.9, 6.3, 8.7], "optB88-vdW": [0.9, 4.8, 7.3], "spread": [3.7, 2.9, 2.5]}}}, "fastest_reaction_by_r²SCAN+rVV10_at_250_C": {"equation": "HfCp(NMe₂)₃ → C₁₁H₂₂HfN₃* + H*, by C–H scission", "doubts": ["Some of these results are doubtful; see the notes after them."], "sort": "scission of one of its C–H bonds", "lengths_at_its_top_Å": {"C–H, parting": 1.47}, "barrier_eV": {"r²SCAN+rVV10": 0.63, "rev-vdW-DF2": 0.76, "optB88-vdW": 0.78, "spread": "0.15 eV (24%)"}, "top_eV": {"r²SCAN+rVV10": -1.15, "rev-vdW-DF2": -0.72, "optB88-vdW": -0.86, "spread": "0.43 eV (37%)"}, "reaction_energy_eV": {"r²SCAN+rVV10": -1.93, "rev-vdW-DF2": -1.43, "optB88-vdW": -1.57, "spread": "0.50 eV (26%)"}, "vibrations": "estimated", "log10_prefactor_per_second_at_250_C": 13.5, "notes_on_the_results": {"doubts": ["By r²SCAN+rVV10 at 250 °C its H could return within a second, so its rate holds only if that H is carried off."]}}, "log10_rate_of_the_fastest_reaction_per_site_per_second": {"r²SCAN+rVV10": [4.1, 4.1, 4.0], "rev-vdW-DF2": [4.1, 3.9, 3.1], "optB88-vdW": [4.0, 4.1, 3.8], "spread": [0.1, 0.2, 0.9]}}, "HfO₂": "It wasn't calculated, since this layer isn't shown to stay at any of these temperatures, by any of the methods."}, "comparison": {"about": "These are calculated steps on ideal slabs, and no forecast of whether or where a film grows, even where the methods agree. A rule that we built on such steps called 22 of 50 published cases of selective deposition rightly (44%), where always saying “no selectivity” gets 25. What follows comes from the same states as the rates above. The precursor's uptake is how often an empty site gains it for at least a second. Where the bound molecule stays that long, every collision is assumed to count, less any that a calculated saddle before that state turns back. Otherwise it's the collisions times the chance of its likeliest reaction that leaves its central atom there. It has a range where a product can fall back or carry that atom off, or where the whole molecule, if it ignored its neighbours, would fill most sites but leaves within a second, as the further step that uses that state up takes a second or no time. Where r²SCAN+rVV10 has a by-product leave within that second, its calculated exit is the further step, and gives no range. By our own criterion the inhibitor stays where a lone molecule takes the layer's form within 100 s at 100 Pa, and then can't return to the gas within a second. A form that loses an H to a metal, or an acidic one to a bare metallic nitride's N or a metal's adsorbed O (whose hop to the metal is assumed), stays instead unless it's over 0.2 eV uphill in free energy, with that H adsorbed or gone as H₂ at 0.1 Pa, and always where we lack the H's energy. The layer is then taken to be complete, unless heat removes one of its molecules, or takes one over the top of a scission on a metal (other than a β hydrogen's), within a second, which may only thin it, and the precursor then has no rate. Nor has it where a form that wouldn't last crosses such a top, or loses one of two fragments other than H, sooner than it returns to the gas. Otherwise, where no form stays the surface is taken to be clean, though a few molecules may still break there, and where only another form does, whose layer wasn't calculated, the precursor has no rate. A layer is full by our own cut-off on what a further molecule gains, and a missing molecule's site is as it was before the inhibitor came. Further bonds, cross-links and reactions of a molecule's leftover ligands are left out, and only a few sorts of loss were searched. A form that has given off a by-product is assumed not to return, though on a hydroxylated oxide it might, by taking a neighbouring OH's proton.", "the_inhibitor's_fate": {"Ru(0001)": {"r²SCAN+rVV10": ["thins or decomposes", "thins or decomposes", "thins or decomposes"], "rev-vdW-DF2": ["thins or decomposes", "thins or decomposes", "thins or decomposes"], "optB88-vdW": ["thins or decomposes", "thins or decomposes", "thins or decomposes"]}, "HfO₂": {"r²SCAN+rVV10": ["doesn't stay", "doesn't stay", "doesn't stay"], "rev-vdW-DF2": ["doesn't stay", "doesn't stay", "doesn't stay"], "optB88-vdW": ["doesn't stay", "doesn't stay", "doesn't stay"], "HSE06-D3(BJ)": ["doesn't stay", "doesn't stay", "doesn't stay"], "ωB97M-V": ["doesn't stay", "doesn't stay", "doesn't stay"]}}, "log10_of_the_precursor's_uptake_on_Ru(0001)_over_that_on_HfO₂": {"without the inhibitor": {"r²SCAN+rVV10": [0.0, 0.0, 0.0], "rev-vdW-DF2": [0.0, 0.0, 0.3], "optB88-vdW": [0.0, 0.0, 0.0], "spread": [0.0, 0.0, 0.3]}}, "at_250_C": {"the inhibitor": "By r²SCAN+rVV10, on Ru(0001) the inhibitor thins or decomposes, and on HfO₂ it doesn't stay. On Ru(0001) heat breaks up a better-held molecule of the layer in very roughly 10^-8 s (C₂H₅S* → C₂H₅* + S*, -0.4 eV), though its fragments may rejoin. What that leaves can differ from the calculated gap. On Ru(0001) the layer's form comes from scission of its C–S bond, but a lone molecule mostly reacts by scission of one of its C–H bonds, from which no way to that form was calculated.", "without the inhibitor": "By r²SCAN+rVV10, on Ru(0001) the precursor binds by 3.5 eV and stays, and is assumed to be taken up at every collision, which is an upper limit, as any barrier on its way in is left out. On HfO₂ the precursor is taken up by reacting (O–H* + HfCp(NMe₂)₃ → O–Hf(C₅H₅)(NMe₂)₂* + HNMe₂), at about 10^4 s⁻¹. Its calculated uptake is within tenfold on the two by all 3 methods. It's over 1 s⁻¹ on both by all 3 methods."}}, "run_times": {"about": "Measured hours of all the calculations that this pair draws on, most of which other records share. A card is a GPU.", "programs": ["dft", "dft", "PET-MAD-S 1.6.0", "simple-dftd3 1.7"], "r²SCAN+rVV10": {"core_hours": 2327.57, "card_hours": 0.13}, "rev-vdW-DF2": {"core_hours": 234.07}, "optB88-vdW": {"core_hours": 270.97}, "HSE06-D3(BJ)": {"core_hours": 3.18, "card_hours": 0.13}, "ωB97M-V": {"core_hours": 9.5, "card_hours": 0.28}, "searches, and other runs": {"core_hours": 612.94, "card_hours": 0.25}}}